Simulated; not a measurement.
{"formula": "Fe5O7", "space_group": "C2/m", "property": "surface energy and work function", "of": {"face": "(1 0 -1)", "terminations": ["half a plane of FeO, with FeO at 0.74 Å and O at 0.87 Å beneath it as cut", "half a plane of FeO, with FeO at 0.74 Å and O at 0.87 Å beneath it as cut"]}, "method": {"name": "r²SCAN on a slab", "program": "dft", "known_error": "In our r²SCAN tests on four faces of Fe and Ni, work functions were 0.25 to 1.0 eV too low, and Fe's mean surface energy matched measurement; other magnets' are untested."}, "notes": ["Those differ slightly, which adds to the error of any difference between the runs, and can by itself fail a check.", "The slab was started in the crystal's magnetic order, and no other was tried at the face.", "The surface stress is rough: in our test on one face of a metal, it went from 0.8 to 1.9 N/m with the mesh and the thickness.", "The moments are sizes, for each element's outermost atoms, however deep those lie. Each is within a sphere whose radius is about 0.4 of its atom's shortest bond, so a change in that bond at the face changes the value by that alone.", "The cut leaves half of one plane on each side, and a face that ends in a whole plane can have very different values.", "The cut breaks 28.8 Fe–O (2.01 to 2.20 Å) bonds per nm², for the two new faces together.", "The slab's two sides end in the same planes, but their atoms may lie differently, so its energy and stress are their means, and any pair of numbers has one for each.", "The slab's atoms weren't shaken in DFT, so any distortion that orders the orbitals at the face may have been missed. In our tests with a U on six faces whose ions have a choice of orbitals, shaking lowered two surface energies, by 12 and 23%.", "The slab is bare and stoichiometric. A learned potential (PET-OMat) chose its cut and starting positions, from which r²SCAN relaxed it, with its middle held. A reconstruction may have been missed, and no other thickness was tried.", "The remaining notes are on the crystal's structure and ground state.", "A non-collinear magnetic order, of which none was calculated, may be lower.", "Without a U, r²SCAN can turn an insulating oxide or halide with moments into a metal.", "r²SCAN can give a metal moments that are too large, or that the real one lacks, and can choose the wrong order."], "caution": "Some of these results are doubtful; see the notes after them.", "structure": {"cell": {"a": 9.689, "b": 2.797, "c": 8.736, "beta": 105.69}, "sites": [["Fe", "2a", 0, 0, 0], ["Fe", "4i", 0.1068, 0, 0.4128], ["Fe", "4i", 0.2999, 0, 0.1951], ["O", "2d", 0, 0.5, 0.5], ["O", "4i", 0.0467, 0, 0.7888], ["O", "4i", 0.259, 0, 0.6393], ["O", "4i", 0.3431, 0, 0.9407]], "relaxed_in": "r²SCAN", "starting_structure": "a calculated one from the Materials Project", "slab": {"atoms": 72, "thickness_A": 11.0, "surface_cell": {"a": 2.8, "b": 22.31, "gamma": 90.0}}}, "values": {"mean_surface_energy_J_per_m2": 1.4, "work_function_eV": [5.59, 5.32], "mean_tensile_surface_stress_averaged_over_directions_N_per_m": -1.7, "outer_atoms_move_out_from_slab_middle_A": [{"Fe": -0.89, "O": -0.19}, {"Fe": -0.36, "O": -0.11}], "moment_within_spheres_of_topmost_atoms_μB": [{"Fe": 3.26}, {"Fe": 3.11}], "their_moment_within_spheres_in_the_crystal_μB": [{"Fe": 3.67}, {"Fe": 3.67}]}, "ground_state": {"method": "r²SCAN", "program": "dft", "energy_above_hull_meV_per_atom": 131, "magnetic_order": "antiferromagnetic", "kind_of_order_is_decided_in_this_method": false}, "notes_on_the_results": {"notes": ["Relaxing forms new Fe–O bonds of 1.83 Å in place of severed ones.", "It moves Fe atoms by up to 1.4 Å, so the values are of a face that has rearranged, and may no longer end as it was cut.", "The final run leaves forces of up to 0.27 eV/Å, so the slab isn't fully relaxed.", "Relaxed in a learned potential, the crystal itself gains a little by distorting, which may have lowered this surface energy by up to 0.09 J/m².", "In r²SCAN+U (U = 2.5 eV on Fe) the crystal has a gap of 0.45 eV. Here it's relaxed and cut without the U, which our slabs keep only for closed shells, or for magnets with a clear gap. The slab's d or f electrons may still have settled in other orbitals than the crystal's, which isn't checked directly.", "Another cut of this face gives 1.31 J/m², as the mean of its two sides.", "The remaining notes are on the crystal's structure and ground state.", "The magnetic order is undecided, since the lowest states are too close to rank with confidence."]}, "run_times": {"this_property": ["The learned potential PET-OMat, first guess at the structure, which DFT may not use (24 atoms): 10 s on 4 vCPUs (AMD EPYC).", "The learned potential PET-OMat, screening and relaxations of candidate slabs, 5 runs: from 2.7 min (at most 96 atoms, 1 face) to 8.9 min (at most 96 atoms, 10 faces) on 16 vCPUs (AMD EPYC), summing to 22 min.", "r²SCAN relaxation in a fixed cell, 4 runs (26 k-points, spin-polarised, cell with vacuum): from 4.4 min (96 atoms, 8 steps) to 13 min (72 atoms, 11 steps) on 16 vCPUs (AMD EPYC), summing to 31 min.", "r²SCAN single point, 7 runs (spin-polarised): from 84 s (24 atoms, 960 k-points) to 6.2 min (72 atoms, 60 k-points, cell with vacuum) on 16 vCPUs (AMD EPYC), summing to 22 min.", "r²SCAN relaxation in a fixed cell (72 atoms, 26 k-points, spin-polarised, cell with vacuum, 11 steps): 2.6 h on 16 vCPUs (AMD EPYC).", "r²SCAN single point (72 atoms, 60 k-points, spin-polarised, cell with vacuum): 65 min on 16 vCPUs (AMD EPYC).", "Together these used 78 vCPU-hours.", "These runs were for 5 cuts of its faces together."]}}